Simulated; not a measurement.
{"series": "Core levels after adsorption of the hydrides of C, N, O and F on bare Cu(111)", "what_changes": "the element", "about": "These values are gathered from the members' own records, and the series may have further members that aren't given here. A pair of members is compared in the methods that have both. The methods disagree on it if two put it in opposite orders, each by more than any stated margin, and it's otherwise too close to tell if one is within that margin. Signs are counted likewise. A percentage is null where the mean size is within the margin. Agreement between methods doesn't show that they're right.", "quantities": [{"quantity": "shift of the named atom's line from the free molecule's, in eV", "methods_and_checks": ["Plane-wave PAW DFT in VASP 6.6.1, as the difference of total energies with and without a core hole, corrected on a surface for the hole's periodic images. Each functional takes the same structure, which r²SCAN+rVV10 in our DFT code relaxed, mostly from a learned potential's proposal. Each element's binding energies are tied to one measured line, so the functionals' agreement on their size shows little, and it's their changes between members that test them. The runs have a frozen core, and on our test molecules r²SCAN's 2p shifts of Al, Si, P and S were on average 6 to 7% larger than all-electron PySCF's, by up to 0.6 eV, and some metals' were off by as large a share or more. A small shift whose initial- and final-state parts nearly cancel can be off by a larger one. A member with unlike atoms of an element gives the sort that its note names. Unless the quantity names an element, that atom can be of another element from one member to the next, as the one that binds comes first. Outside metals each face has its own zero, its vacuum level, so a change of binding energy between faces includes that of their potentials, and spectra wouldn't show it as it stands. Members can differ in their site and coverage, and their own records have the known errors."], "members": [{"member": "NH3", "note": "1s of N in NH3, bonded to 3 H, and to Cu of the surface; counted from free NH3's N bonded to 3 H", "r²SCAN": -0.63, "RPBE": -0.92, "PBEsol": -0.65}, {"member": "H2O", "note": "1s of O in H2O, bonded to 2 H, and to Cu of the surface; counted from free H2O's O bonded to 2 H", "r²SCAN": -1.82, "RPBE": -2.14, "PBEsol": -1.88}], "agreement": {"margin": 0.1, "all methods": {"on_each_member's_sign": {"agree": 2, "disagree": 0}, "on_each_pair's_order": {"agree": 1, "disagree": 0}}, "RPBE against r²SCAN": {"on_each_member's_sign": {"agree": 2, "disagree": 0}, "on_each_pair's_order": {"agree": 1, "disagree": 0}, "mean_difference": -0.305, "mean_absolute_difference_as_percent_of_the_mean_size": 24.9, "mean_absolute_difference_in_changes_between_members_as_percent_of_their_mean_size": 2.5}, "PBEsol against r²SCAN": {"on_each_member's_sign": {"agree": 2, "disagree": 0}, "on_each_pair's_order": {"agree": 1, "disagree": 0}, "mean_difference": -0.04, "mean_absolute_difference_as_percent_of_the_mean_size": 3.3, "mean_absolute_difference_in_changes_between_members_as_percent_of_their_mean_size": 3.4}}}, {"quantity": "shift from the substrate's own line, of a surface atom that the species has changed, in eV", "methods_and_checks": ["Plane-wave PAW DFT in VASP 6.6.1, as the difference of total energies with and without a core hole, corrected on a surface for the hole's periodic images. Each functional takes the same structure, which r²SCAN+rVV10 in our DFT code relaxed, mostly from a learned potential's proposal. Each element's binding energies are tied to one measured line, so the functionals' agreement on their size shows little, and it's their changes between members that test them. The runs have a frozen core, and on our test molecules r²SCAN's 2p shifts of Al, Si, P and S were on average 6 to 7% larger than all-electron PySCF's, by up to 0.6 eV, and some metals' were off by as large a share or more. A small shift whose initial- and final-state parts nearly cancel can be off by a larger one. A member with unlike atoms of an element gives the sort that its note names. Unless the quantity names an element, that atom can be of another element from one member to the next, as the one that binds comes first. Outside metals each face has its own zero, its vacuum level, so a change of binding energy between faces includes that of their potentials, and spectra wouldn't show it as it stands. Members can differ in their site and coverage, and their own records have the known errors."], "members": [{"member": "NH3", "note": "2p3/2 of surface Cu bonded to 9 Cu, and to N of the species", "r²SCAN": -0.28, "RPBE": -0.28, "PBEsol": -0.27}, {"member": "H2O", "note": "2p3/2 of surface Cu bonded to 9 Cu, and to O of the species", "r²SCAN": -0.38, "RPBE": -0.38, "PBEsol": -0.38}], "agreement": {"margin": 0.1, "all methods": {"on_each_member's_sign": {"agree": 2, "disagree": 0}, "on_each_pair's_order": {"agree": 0, "disagree": 0, "too_close_to_tell": 1}}, "RPBE against r²SCAN": {"on_each_member's_sign": {"agree": 2, "disagree": 0}, "on_each_pair's_order": {"agree": 0, "disagree": 0, "too_close_to_tell": 1}, "mean_difference": 0.0, "mean_absolute_difference_as_percent_of_the_mean_size": 0.0, "mean_absolute_difference_in_changes_between_members_as_percent_of_their_mean_size": null}, "PBEsol against r²SCAN": {"on_each_member's_sign": {"agree": 2, "disagree": 0}, "on_each_pair's_order": {"agree": 0, "disagree": 0, "too_close_to_tell": 1}, "mean_difference": 0.005, "mean_absolute_difference_as_percent_of_the_mean_size": 1.5, "mean_absolute_difference_in_changes_between_members_as_percent_of_their_mean_size": null}}}]}